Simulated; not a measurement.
{"formula": "Fe2ZrF8", "space_group": "C2/m", "property": "magnetic ground state among collinear orders", "method": {"name": "r²SCAN+U (U = 2.5 eV on Fe)", "program": "dft", "known_error": "On oxides and halides with a U in our tests, it told rightly whether a magnet has a net moment or is an antiferromagnet in 158 of 184, missed measured ordered moments by 0.3 μB on average, and gave an order to 10 of 11 that really have none. Its competing phases and elements may have used any of our builds. Put on one zero, their energies agreed within 0.13 meV per atom in nine of ten, but about one magnetic run in fifty ended in another state."}, "notes": ["The moments are spins alone, and a site's is that within a sphere whose radius is about 0.4 of its atom's shortest bond.", "A label such as F1 counts that element's sites, in the structure's order.", "In our tests on five chlorides and bromides, the gap in r²SCAN with a U was up to 1.5 eV too narrow. We have tested no fluoride, whose gap may be several eV too narrow."], "caution": "Some of these results are doubtful; see the notes after them.", "structure": {"cell": {"a": 9.479, "b": 7.106, "c": 4.376, "beta": 95.19}, "sites": [["Fe", "4i", 0.3785, 0, 0.7255], ["Zr", "2a", 0, 0, 0], ["F", "4i", 0.1713, 0, 0.7542], ["F", "4i", 0.409, 0, 0.2383], ["F", "8j", 0.1006, 0.2046, 0.2514]], "relaxed_in": "r²SCAN+U (U = 2.5 eV on Fe)", "starting_structure": "a calculated one from the Alexandria database"}, "values": {"magnetic_order": "antiferromagnetic", "kind_of_order_is_decided_in_this_method": true, "net_moment_μB_per_formula_unit": 0.0, "site_moments_μB": {"Fe": [3.43, -3.43], "F1": [0.03, -0.03], "F2": [0.04, -0.04]}, "list_of_orders": [{"order": "the ground state's order (spins opposed in half of the Fe–Fe pairs at 3.17 Å, all at 4.38 Å, none at 4.65 Å, none at 5.92 Å and none at 7.27 Å)", "energy_meV_per_magnetic_atom": -7.0}, {"order": "spins opposed in half of the Fe–Fe pairs at 3.17 Å, all at 4.38 Å, half at 4.65 Å, half at 5.92 Å and none at 7.27 Å", "energy_meV_per_magnetic_atom": -7.0}, {"order": "spins opposed in half of the Fe–Fe pairs at 3.17 Å, all at 4.38 Å, all at 4.65 Å, all at 5.92 Å and none at 7.27 Å", "energy_meV_per_magnetic_atom": -7.0}, {"order": "spins opposed in half of the Fe–Fe pairs at 3.17 Å, all at 4.38 Å, none at 4.65 Å, all at 5.92 Å and all at 7.27 Å", "energy_meV_per_magnetic_atom": -6.7}, {"order": "parallel spins", "energy_meV_per_magnetic_atom": 0}]}, "ground_state": {"method": "r²SCAN+U", "program": "dft", "energy_above_hull_meV_per_atom": 70}, "notes_on_the_results": {"notes": ["By their coarse meshes of k-points, the list's energies can be several meV off.", "Spins are opposed in half of the Fe–Fe pairs at 3.17 Å and in all at 4.38 Å. The spins form (001) layers 2.0 to 2.4 Å apart, two up and two down. The pairs that F bridges at over 140° are Fe–F–Fe at 4.38 Å (165°), all opposed.", "This is the lowest state found from 13 collinear starts. The list's distances and energies, per Fe, are from rougher runs with fewer k-points, on the structure relaxed from parallel spins. With the full k-points, and relaxed only where that promised a gain, this state lies 7.0 meV per Fe below parallel spins. Relaxing this order promised next to no gain, so its structure is the one to which the parallel start relaxed. The list leaves out further states, from −6.7 up.", "The electrons with a U may settle in several states, and this is the lowest that a search found in this cell. A run that starts from free atoms' orbitals, with high parallel spins, ends instead in another insulating state. That lies 9 meV per atom above the lowest state that a search of the orbitals finds, with both on a starting guess that a learned potential had relaxed and DFT hadn't."]}}